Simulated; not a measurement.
{"formula": "ThNiSn", "space_group": "F-43m", "property": "Raman spectrum", "method": {"name": "harmonic modes at Γ, from force constants, Born charges and Raman tensors by perturbation theory in r²SCAN, with Placzek's formula for a powder's areas at 532 nm and 300 K, off resonance", "program": "The DFT code, with our own scripts for the modes, their symmetries and their areas", "known_error": "In our tests on 40 insulators, half of 110 measured Raman lines were met within 1.4%, and nine in ten within 7%."}, "notes": ["Strongest means of largest area. Widths aren't calculated, and a narrow line may stand taller.", "The vibrations are calculated without spin–orbit coupling, which can shift them with such heavy atoms.", "Stability away from Γ wasn't calculated.", "The remaining notes are on the crystal's structure and ground state.", "The ground state's two gaps alone don't show whether spin–orbit coupling has inverted the bands.", "In an intermetallic compound, boride, carbide or silicide of a transition metal, the gap in r²SCAN can be too wide as well as too narrow.", "With spin–orbit coupling a gap in r²SCAN is usually too narrow, unless the bands are inverted, so it needn't be nearer the real one than the gap without."], "caution": "Some of these results are doubtful; see the notes after them.", "structure": {"cell": {"a": 6.561}, "sites": [["Th", "4a", 0, 0, 0], ["Ni", "4c", 0.25, 0.25, 0.25], ["Sn", "4b", 0.5, 0.5, 0.5]], "relaxed_in": "r²SCAN", "starting_structure": "a measured one from the Crystallography Open Database"}, "values": {"lines_allowed_by_symmetry": 2, "strongest_line_cm-1": null, "strongest_line_percent_of_area": null, "strongest_line_efficiency_1e-9_per_cm_per_sr": null, "total_efficiency_1e-9_per_cm_per_sr": null, "lines": [{"frequency_cm-1": 142, "symmetry": "T2", "area_percent_of_strongest": null, "kinetic_energy_and_motion": "Ni 80%, Sn 18%"}, {"frequency_cm-1": 153, "symmetry": "T2", "area_percent_of_strongest": null, "kinetic_energy_and_motion": "Sn 53%, Th 41%"}], "optical_modes_by_where_symmetry_allows_them": {"Raman and infrared": "2T2"}, "mean_electronic_permittivity": 25.58}, "ground_state": {"method": "r²SCAN", "program": "dft", "energy_above_hull_meV_per_atom": 0, "magnetic_order": "none"}, "notes_on_the_results": {"notes": ["In r²SCAN the least direct gap is only 0.53 eV, under our limit of 0.7 eV, below which a response of third order depends strongly on the gap, and may not be converged. So the lines' areas are unsettled, and nothing that rests on them counts as a value.", "By the unsettled areas, the line of largest area, at 142 cm⁻¹ and of symmetry T2, has an efficiency of 30146 × 10⁻⁹ per cm and steradian, and 88% of the area of all the transverse lines. Together, they have 34157 × 10⁻⁹ per cm and steradian.", "With a least direct gap of only 0.53 eV in r²SCAN, the Raman strengths are rough, and in our test a gap of 1.2 eV gave ZnO the wrong strongest line. They grow fast as a gap narrows, so any error in the gap shows in them, and a laser of 2.33 eV that is near the real gap, or above it, gives other strengths, by resonance.", "Polar modes are given at their transverse frequencies, with only the Raman area that is scattered within about 15 cm⁻¹ of those. Their longitudinal and oblique waves scatter at other frequencies, up to 160 cm⁻¹, and are left out of the lines, the total and the shares.", "The remaining notes are on the crystal's structure and ground state.", "Learned potentials relaxed some other structures of this formula and put them higher, and DFT didn't calculate them, so one may still be lower."]}, "run_times": {"this_property": ["r²SCAN DFPT Γ-point phonons, permittivity and Born charges with their ground state (3 atoms, 8×8×8 k-mesh, 12×12×12 k-mesh for the density and further k-points of its own for the field's response): 73 s on 4 vCPUs (Intel Xeon 6975P-C).", "r²SCAN DFPT Raman tensors and χ⁽²⁾ with their ground state (3 atoms, 5×5×5 k-mesh, 12×12×12 k-mesh for the density and further k-points of its own for the field's response): 95 s on 16 vCPUs (AMD EPYC).", "Together these used 30 vCPU-minutes."]}}